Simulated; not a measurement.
{"formula": "C9H10EuN3O9", "space_group": "P-1", "property": "effective masses", "method": {"name": "r²SCAN+rVV10 without spin–orbit coupling or phonons, as the bare bands' conductivity masses, averaged over each edge's carriers at 300 K", "program": "The DFT code and BoltzTraP2 26.3.1"}, "notes": ["A carrier's mass is the harmonic mean over directions.", "The distance to the next band is the least at one k-point, among the states within 0.1 eV of the edge.", "A density-of-states mass is that of one band with both spins which would hold as many carriers.", "Spin–orbit coupling on its heavy atoms can change the masses markedly.", "The moments are held in their order, which a real crystal may have lost at 300 K. Another order, even of nearly the same energy, can halve or double a heavy mass.", "Values are capped at 50 mₑ. A heavier mass is only rough, and the interpolation's noise can make it far too light.", "Coordinates of k are in the reciprocal axes of the conventional cell.", "The remaining notes are on the crystal's structure and ground state.", "r²SCAN puts Eu's filled 4f levels too high, which narrows the gap of a compound of divalent Eu or closes it, and its volume can be 5% too small. It also binds trivalent Eu too weakly, by about 0.6 eV for each Eu atom beyond its usual error, in our test against measurement.", "Beside the open 4f shell of trivalent Ce, Eu or Yb, the gap in r²SCAN+rVV10 usually opens at the 4f levels, and was 4 to 8 times too narrow in our tests on five oxides.", "r²SCAN+rVV10 can choose the wrong magnetic order, or give one to a crystal that really has none."], "caution": "Some of these results are doubtful; see the notes after them.", "structure": {"cell": {"a": 7.995, "b": 9.111, "c": 10.081, "alpha": 66.05, "beta": 73.41, "gamma": 81.64}, "sites": [["Eu", "2i", 0.1199, 0.4428, 0.2049], ["C", "2i", 0.0263, 0.5887, 0.4562], ["C", "2i", 0.0659, 0.7833, 0.8888], ["C", "2i", 0.1822, 0.9175, 0.8449], ["C", "2i", 0.223, 0.9513, 0.9575], ["C", "2i", 0.2509, 1.0043, 0.6937], ["C", "2i", 0.3312, 0.0735, 0.9225], ["C", "2i", 0.3663, 0.1236, 0.6577], ["C", "2i", 0.4054, 0.1572, 0.7697], ["C", "2i", 0.4776, 0.4652, 0.9491], ["O", "2i", -0.0115, 0.786, 0.794], ["O", "2i", 0.013, 0.3222, 0.4705], ["O", "2i", 0.0493, 0.671, 0.0155], ["O", "2i", 0.1041, 0.6299, 0.3211], ["O", "2i", 0.1812, 0.9573, 0.367], ["O", "2i", 0.1958, 0.5094, 0.7264], ["O", "2i", 0.321, 0.4359, 0.9728], ["O", "2i", 0.3394, 0.2293, 0.2857], ["O", "2i", 0.3983, 0.5568, 0.1506], ["N", "2i", 0.4478, 0.6864, 0.4555], ["N", "2i", 0.4603, 0.2239, 0.5215], ["N", "2i", 0.4791, 0.7239, 0.3079], ["H", "2i", 0.0944, 0.0296, 0.319], ["H", "2i", 0.1218, 0.8574, 0.4314], ["H", "2i", 0.1648, 0.8794, 0.0741], ["H", "2i", 0.2197, 0.9778, 0.608], ["H", "2i", 0.2516, 0.4694, 0.8099], ["H", "2i", 0.2812, 0.5696, 0.6348], ["H", "2i", 0.3007, 0.1185, 0.3268], ["H", "2i", 0.3578, 0.1021, 1.0087], ["H", "2i", 0.3973, 0.2348, 0.3578], ["H", "2i", 0.421, 0.6637, 0.267]], "relaxed_in": "r²SCAN+rVV10", "starting_structure": "a measured one from the Crystallography Open Database"}, "values": {"electron_mass_mₑ": 19, "electron_masses_by_direction_mₑ": {"at 2° from [10−1]": 6.6, "at 16° from [101]": "over 50", "normal to the ac plane": "over 50"}, "electron_mass_within_layers_mₑ": 13, "electron_density_of_states_mass_mₑ": 8.6, "effective_density_of_conduction_states_at_300_K_per_cm3": 6.3e+20, "conduction_bottom_at": "Γ", "distance_to_the_next_conduction_band_of_its_spin_eV": 0.03, "distance_to_the_conduction_bottom_of_the_other_spin_eV": 3.17, "hole_mass_mₑ": 9.7, "hole_masses_by_direction_mₑ": {"along c": 3.6, "at 5° from the normal to the bc plane": 34, "at 3° from the normal to the ac plane": "over 50"}, "hole_mass_within_layers_mₑ": 6.5, "hole_density_of_states_mass_mₑ": 9.0, "effective_density_of_valence_states_at_300_K_per_cm3": 6.8e+20, "valence_top_at": "zone-boundary point k = (0.5, 0, 0.5)", "distance_to_the_next_valence_band_of_its_spin_eV": 0.06, "distance_to_the_valence_top_of_the_other_spin_eV": 0.01}, "ground_state": {"method": "r²SCAN+rVV10", "program": "dft", "energy_above_hull_meV_per_atom": 159, "magnetic_order": "ferromagnetic", "kind_of_order_is_decided_in_this_method": false}, "notes_on_the_results": {"notes": ["Electrons, whose edge lies at Γ: 6.62 mₑ at 2° from [10−1], 140 at 16° from [101] and 6400 normal to the ac plane, with a harmonic mean of 18.9. Within the layers the mass runs from 6.62 mₑ at 2° from [10−1] to 140 at 16° from [101], with a harmonic mean of 12.6, or 11.7 with the heavier counted as 50. Their density-of-states mass, that of one band with both spins which would hold as many carriers as all their valleys do, is 8.61 mₑ. At the edge's own wavevector, the next band of its spin lies 0.16 eV higher. Among the states within 0.1 eV of the edge, that vertical distance falls to about 0.03 eV. The other spin's edge lies about 3.17 eV higher.", "Holes, whose edge lies at the zone-boundary point k = (0.5, 0, 0.5): 3.62 mₑ along c, 34.5 at 5° from the normal to the bc plane and 280 at 3° from the normal to the ac plane, with a harmonic mean of 9.72. Within the layers the mass runs from 3.62 mₑ along c to 34.6 at 2° from the normal to the bc plane, with a harmonic mean of 6.55. Their density-of-states mass, that of one band with both spins which would hold as many carriers as all their valleys do, is 9.02 mₑ. At the edge's own wavevector, the next band of its spin lies 0.23 eV lower. Among the states within 0.1 eV of the edge, that vertical distance falls to about 0.06 eV. The other spin's edge lies about 0.01 eV lower.", "The gap of these bands, 0.32 eV, is well under HSE06's, 2.42, so their edges may be other states than the real ones, or have other shapes.", "The remaining notes are on the crystal's structure and ground state.", "Its Eu has a moment of about 6 μB, which marks it as trivalent, or nearly so. The real trivalent ion has no moment in its ground state, since its orbital moment, which is left out here, cancels its spin. r²SCAN+rVV10 also puts its one empty majority-spin 4f level at or just above the Fermi level, which closes any real gap or makes it far too narrow.", "The magnetic order is undecided, since the lowest states are too close to rank with confidence."], "on_the_method": {"known_error": "We have no test on magnets or on bands as narrow as its electrons' and holes', whose masses depend strongly on the functional, and whose real carriers often hop as small polarons."}}, "run_times": {"this_property": ["r²SCAN+rVV10 single point with band energies, 5 runs (64 atoms, 60 k-points, spin-polarised): from 52 s (bands at 1 k-point) to 3.5 min (bands at 320 k-points) on 16 vCPUs (AMD EPYC), summing to 12 min.", "BoltzTraP2, band interpolation and Boltzmann transport (64 atoms, 10 bands, 316 irreducible k-points): 4 s on 4 vCPUs (AMD EPYC).", "Together these used 3.1 vCPU-hours."]}}